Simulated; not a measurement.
{"formula": "BiInO3", "space_group": "Pna2_1", "property": "a calculation that gave no result", "of": {"calculation": "a search for hops in a learned potential", "settings": {"ion": "O", "by": "interstitial"}}, "method": {"name": "a search for hops in a learned potential, for the crystal as relaxed in r²SCAN", "program": "UPET 0.3.1, and the DFT code"}, "notes": ["The remaining notes are on the crystal's structure and ground state.", "With spin–orbit coupling a gap in r²SCAN is usually too narrow, so it needn't be nearer the real one than the gap without."], "structure": {"cell": {"a": 5.965, "b": 5.624, "c": 8.436}, "sites": [["Bi", "4a", 0.062, 0.0049, 0], ["In", "4a", 0.0023, 0.5023, 0.2208], ["O", "4a", 0.0457, 0.611, 0.4619], ["O", "4a", 0.1671, 0.163, 0.2254], ["O", "4a", 0.2045, 0.197, 0.6427]], "relaxed_in": "r²SCAN", "starting_structure": "a calculated one from the Materials Project"}, "ground_state": {"method": "r²SCAN", "program": "dft", "energy_above_hull_meV_per_atom": 29, "magnetic_order": "none"}, "notes_on_the_results": {"notes": ["No barrier is given for interstitial O, since the search in the learned potential failed to reach the saddle of a hop that may decide the barrier, and a second search, in PET-OMat, gave no sound path either. So DFT had no sound path to calculate. The search ran in the learned potential PET-MAD, in a supercell of 80 atoms that repeats every 11.2 Å, with the crystal's lattice held. The interstitial and its saddles were then relaxed again in a cell of 320 atoms (16.4 Å), whose energies are given. The potential has no notion of charge. The interstitial can rest in several forms. Form A is at (0.25, 0.12, 0.34), with 1 In at 2.11 Å and 1 O at 1.45 Å. Form B, which is 0.08 eV higher, is a pair of O atoms 1.49 Å apart that share one O2 site. Form C, which is 0.09 eV higher, is at (0.05, 0.09, 0.23), with 1 O at 1.49 Å. Form D, which is 0.14 eV higher, is at (0.06, 0.48, 0.97), with 2 In at 2.24 Å and 1 O at 1.50 Å. Energies are counted from the interstitial's lowest form. The interstitial's lowest hops are one from form A to form B, in which 2 atoms move together, by 0.82 and 0.81 Å, with its saddle at 0.12 eV; one from form A to form C, in which 2 atoms move together, by 1.10 and 0.82 Å, at 0.13 eV; one from form C to form D, in which 2 atoms move together, by 2.88 and 0.81 Å, at 0.78 eV; one from form C to form C, in which 2 atoms move together, by 2.69 and 0.82 Å, at 0.91 eV (1.31 in the smaller cell); one from form A to form B, in which 3 atoms move together, by 2.57, 1.10 and 0.81 Å, at 0.93 eV (1.32 in the smaller cell). Of 40 candidate hops, 8 were followed to a saddle. As the potential relaxes them, without DFT, the hops that it followed to a saddle cross the crystal along a at 0.91 eV, which fails a check and may be far off. That figure doesn't count as a value. Halfway along, and roughly relaxed by the potential in the smaller cell, 2 hops whose saddles weren't reached lie at 0.16 eV and 0.27 eV. The search broke down there, so that is no result. One of their bands had its highest image at 8.56 eV when given up, which is no result either. The search was then repeated with PET-OMat as the potential. Halfway along, and roughly relaxed by the potential in the smaller cell, one hop whose saddle wasn't reached lies at 0.50 eV. The search broke down there, so that is no result. Its band had its highest image at 17.90 eV when given up, which is no result either. Every barrier, place, length and energy here, but the perfect crystal's, comes from structures that the learned potential relaxed and DFT didn't. Fixed settings of the search for hops, unless a run says otherwise: BFGS relaxes the defect's forms to 0.015 eV/Å or for 150 steps, whichever comes first. Each hop is first relaxed halfway along, in up to 5 of the roomiest ways past the atoms in between. Only hops that may bear on a barrier, and a few more, get a band, by one of those ways. Another way gets one only if its middle lies below that band's top, so a lower way can be missed. A band starts with 5 to 9 images between its ends, and has springs of 1 eV/Å² and the improved tangent. FIRE moves it to 0.3 eV/Å or for 25 steps, and then, with its top image climbing and looser limits for the others, to 0.04 eV/Å or for 80 steps. A band that passes a resting place is split there. A top image that hasn't settled is then moved on its own, by BFGS. A hop is given up if its ends relax to other places, if over 0.12 eV/Å is left on its top image, or if an atom jumps over 2.2 Å between images. In a larger cell BFGS relaxes each form and saddle to 0.01 eV/Å or for 110 steps, with a saddle kept from moving along its band. Any band still running 120 minutes into the search is stopped, and so is any relaxation at 180 minutes. Within one search, any second potential only recalculates the energies, with no atom moved, and its figures aren't given here.", "The remaining notes are on the crystal's structure and ground state.", "Without spin–orbit coupling, a wide gap in r²SCAN of an oxide of Bi is typically within about 10% of the measured edge of absorption."]}, "run_times": {"this_calculation": ["The learned potential PET-MAD, relaxations and nudged elastic bands for an interstitial's hops, then single points of the smaller cell in PET-OMat (81 atoms, at least 8 paths, minima and saddles relaxed again with 321 atoms): 1.7 h on 16 vCPUs (AMD EPYC).", "The learned potential PET-OMat, relaxations and nudged elastic bands for an interstitial's hops, then single points of the smaller cell in PET-MAD (81 atoms, at least 3 paths, minima and saddles relaxed again with 321 atoms): 41 min on 16 vCPUs (Intel Xeon).", "Together these used 38 vCPU-hours."]}}